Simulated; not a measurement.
{"formula": "PtAuSn4", "space_group": "P4/mmm", "property": "Bader charges", "method": {"name": "r²SCAN, with Bader's analysis of the density", "program": "our DFT code", "known_error": "In our tests on over 100 crystals, our DFT code's and VASP's mean charges of an element differed by 0.01 e in the median, and by about 0.3 e at most, in perchlorates, where our DFT code's match a calculation with all the electrons."}, "notes": ["A Bader charge is not an oxidation state: in a salt it's usually smaller, and in an alloy it also counts how the atoms share the space.", "Our own script averages the atoms' charges, and gives any maximum of the density on a bond between two like atoms of a non-metal or metalloid to those atoms.", "Electrons between the atoms, as in an electride, count as an atom's unless the density has a maximum there.", "The values leave out spin–orbit coupling.", "The remaining notes are on the crystal's structure and ground state.", "r²SCAN puts grey tin, the reference for Sn, about 0.1 eV per atom too far below white tin, the metal (against the real difference in Mehl et al., arXiv:2010.07168). So a metal's formation energy can be about 0.1 eV too high for each Sn atom, as our fit to measured intermetallics also finds, with a wide scatter. That changes its energy above the hull only where elemental Sn is a competing phase."], "values": {"mean_charges_e": {"Pt": -1.23, "Au": -0.97, "Sn": 0.55}, "mean_basin_volumes_Å3": {"Pt": 25.2, "Au": 25.4, "Sn": 23.4}}, "structure": {"cell": {"a": 4.651, "c": 6.663}, "sites": [["Pt", "1a", 0, 0, 0], ["Au", "1d", 0.5, 0.5, 0.5], ["Sn", "4i", 0, 0.5, 0.2416]], "relaxed_in": "r²SCAN", "starting_structure": "a calculated one from the Alexandria database"}, "ground_state": {"method": "r²SCAN", "program": "our DFT code", "energy_above_hull_meV_per_atom": 42, "magnetic_order": "none"}, "run_times": {"this_property": ["Our DFT code, r²SCAN single point with Bader charges (6 atoms, 640 k-points): 16 s on 4 vCPUs (AMD EPYC)."]}}